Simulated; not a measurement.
{"formula": "CaZnOS", "space_group": "P6_3mc", "property": "relaxed structure and ground state", "method": {"name": "PBEsol", "program": "dft", "in_general": "The crystal is relaxed with density functional theory in a plane-wave PAW code, using PBEsol, a GGA functional, with spin. DFT starts from a learned potential's guess (PET-MAD or PET-OMat) where that lies near the starting structure, and from the starting structure too where the guess goes far. A few collinear magnetic orders are tried wherever a moment survives, and the relaxation keeps the starting symmetry unless such an order lowers it. All this is at 0 K, for perfectly ordered crystals, without zero-point energy, spin–orbit coupling, a Hubbard U or long-range dispersion forces."}, "structure": {"cell": {"a": 3.726, "c": 11.251}, "sites": [["Ca", "2b", "1/3", "2/3", 0], ["Zn", "2a", 0, 0, 0.2293], ["O", "2a", 0, 0, 0.0607], ["S", "2b", "1/3", "2/3", 0.3113]], "relaxed_in": "PBEsol", "starting_structure": "a calculated one from the Materials Project", "before_relaxation": {"space_group": "P6_3mc", "cell": {"a": 3.779, "c": 11.515}, "sites": [["Ca", "2b", "1/3", "2/3", 0], ["Zn", "2a", 0, 0, 0.2287], ["O", "2a", 0, 0, 0.0609], ["S", "2b", "1/3", "2/3", 0.3107]]}}, "values": {"volume_Å3_per_atom": 16.91, "density_g_per_cm3": 3.77, "formation_energy_eV_per_atom": -1.92, "band_gap_eV": 2.75, "least_direct_gap_eV": 2.75, "magnetic_order": "none"}, "notes_on_the_results": {"notes": ["Relaxed CaZnOS: space group P6_3mc, 8 atoms in the primitive cell, 16.91 Å³ per atom, 3.77 g/cm³", "Neighbours: Ca has 3 O at 2.26 Å and 3 S at 3.02 Å [CaO₃S₃ octahedron, angles 76 to 111°; 1 more S at 3.50 Å]. Zn has 1 O at 1.90 Å and 3 S at 2.34 Å [ZnOS₃ tetrahedron, angles 105 to 113°]. O has 1 Zn at 1.90 Å and 3 Ca at 2.26 Å. S has 3 Zn at 2.34 Å and 3 Ca at 3.02 Å. The shortest Ca–Zn distance is 3.36 Å, Ca–Ca 3.73 Å and Zn–Zn 3.73 Å.", "Formation energy: −1.920 eV per atom, from fcc Ca (space group Fm-3m), hcp Zn (space group P6_3/mmc), O₂ molecules and orthorhombic S₈ (space group Fddd).", "Magnetism: no moments survive from a start with parallel spins.", "Band gap (PBEsol): 2.75 eV, direct, at Γ."]}, "run_times": {"this_calculation": ["PBEsol single point, 2 runs (8 atoms): 9 s (400 k-points) and 10 s (72 k-points, spin-polarised) on 4 vCPUs (Intel Xeon).", "PBEsol relaxation (8 atoms, 72 k-points, 6 steps): 13 s on 4 vCPUs (Intel Xeon).", "PBEsol single point with band energies, 2 runs (8 atoms, 72 k-points): 4 s (bands at 3 k-points) and 7 s (bands at 63 k-points) on 4 vCPUs (AMD EPYC).", "Together these used 2.9 vCPU-minutes."]}}